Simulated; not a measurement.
{"formula": "Hf2Ru5InB2", "space_group": "P4/mbm", "property": "orbital make-up of the electronic states", "method": {"name": "r²SCAN, with Löwdin's projections of the states", "program": "our DFT code", "known_error": "In our tests on 61 crystals, our DFT code and VASP agreed within 0.05 eV on a centre and 1 point on a share nine times in ten, but another choice of orbitals often changes a share by 10 to 60% of itself, and typically moves a centre by 0.1 eV, or by 0.3 for an early metal's d and 0.7 for a metal's p."}, "notes": ["Our DFT code projects the states on free atoms' orbitals, made orthogonal by Löwdin's method, and our own script averages over energy, so counts and shares are approximate.", "A shell's centre is the mean energy of the middle 80% of its filled states, over all its element's atoms, and its marks are the means around their 10% and 90% points. Its count includes its share of the bonds, so a formally empty shell has one too.", "Energies are from the Fermi level, and states are counted down to −12 eV, or −17 for Hf 5d, In 5s, In 5p and B 2p. A shell may have gaps between its marks, so its centre is a mean and needn't be a level. Weight in a distant band can pull a mark far out, and the centre too.", "Densities of states are of both spins, and are converged to about 5%, except beside narrow peaks and in dips. Those at the Fermi level are averaged over about 0.1 eV, so beside a steep edge they take in its tail.", "The rest of the states lies in shells that aren't named, such as most elements' outer s, or in no orbital, as between the atoms. Most metals' empty p shells aren't projected on, so their neighbours' counts and shares take in part of that weight.", "These states are calculated without spin–orbit coupling, which would split Hf 5d and In 5p."], "structure": {"cell": {"a": 9.45, "c": 3.094}, "sites": [["Hf", "4g", 0.1755, 0.6755, 0], ["Ru", "2c", 0, 0.5, 0.5], ["Ru", "8j", 0.0717, 0.2225, 0.5], ["In", "2a", 0, 0, 0], ["B", "4g", 0.3775, 0.8775, 0]], "relaxed_in": "r²SCAN", "starting_structure": "a calculated one from the Alexandria database"}, "values": {"filled_shells": {"Hf 5d": {"electrons_per_atom": 2.7, "centre_eV": -2.58, "lower_mark_eV": -5.7, "upper_mark_eV": -0.6}, "Ru 4d": {"electrons_per_atom": 7.3, "centre_eV": -2.43, "lower_mark_eV": -5.1, "upper_mark_eV": -0.5}, "In 5s": {"electrons_per_atom": 1.0, "centre_eV": -6.53, "lower_mark_eV": -8.3, "upper_mark_eV": -3.7}, "In 5p": {"electrons_per_atom": 2.2, "centre_eV": -3.19, "lower_mark_eV": -6.5, "upper_mark_eV": -0.9}, "B 2p": {"electrons_per_atom": 2.4, "centre_eV": -4.02, "lower_mark_eV": -5.8, "upper_mark_eV": -1.2}}, "states_at_the_fermi_level_per_eV_per_atom": 0.63, "mean_states_per_eV_per_atom_in_ranges_from_the_fermi_level": {"−1.5 to 0 eV": 1.04, "−0.3 to 0 eV": 0.79, "0 to 0.3 eV": 0.43, "0 to 1.5 eV": 0.28}, "shares_at_the_fermi_level_percent": {"Ru 4d": 72, "Hf 5d": 15, "In 5p": 3, "B 2p": 3, "the rest": 8}, "states_at_the_fermi_level_per_eV_per_atom_of_its_element": {"Hf 5d": 0.46, "Ru 4d": 0.91, "In 5s": 0.005, "In 5p": 0.18, "B 2p": 0.086}}, "ground_state": {"method": "r²SCAN", "program": "our DFT code", "energy_above_hull_meV_per_atom": 0, "magnetic_order": "none"}, "notes_on_the_results": {"notes": ["Within 1.5 eV of the Fermi level the density of states, per eV and atom and averaged over about 0.1 eV, is highest (1.24) at −1.30 eV. Within 1.5 eV of the Fermi level it is lowest (0.16) at +1.10 eV."]}, "run_times": {"this_property": ["Our DFT code, r²SCAN single point with density of states (20 atoms, 176 k-points, 1,029-point k-mesh for the density of states): 74 s on 16 vCPUs (Intel Xeon)."]}}